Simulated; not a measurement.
{"formula": "BaSrCaMgSi2O8", "space_group": "P3m1", "property": "Raman spectrum", "method": {"name": "harmonic modes at Γ, from force constants, Born charges and Raman tensors by perturbation theory in r²SCAN, with Placzek's formula for a powder's areas at 532 nm and 300 K, off resonance", "program": "The DFT code, with our own scripts for the modes, their symmetries and their areas", "known_error": "In our tests on 40 insulators, half of 110 measured Raman lines were met within 1.4%, and nine in ten within 7%; none of those crystals had an imaginary mode at Γ."}, "notes": ["Strongest means of largest area. Widths aren't calculated, and a narrow line may stand taller.", "Only a few kinds of bond are examined in naming a mode's motion, so it may also stretch others.", "Stability away from Γ wasn't calculated.", "The remaining notes are on the crystal's structure and ground state.", "The gap in r²SCAN is typically 20 to 30% too narrow, by our tests."], "caution": "Some of these results are doubtful; see the notes after them.", "structure": {"cell": {"a": 5.463, "c": 6.908}, "sites": [["Ba", "1a", 0, 0, 0], ["Sr", "1b", "1/3", "2/3", 0.3441], ["Ca", "1c", "2/3", "1/3", 0.6645], ["Mg", "1a", 0, 0, 0.5009], ["Si", "1b", "1/3", "2/3", 0.7739], ["Si", "1c", "2/3", "1/3", 0.2262], ["O", "1b", "1/3", "2/3", 0.0046], ["O", "1c", "2/3", "1/3", 0.9923], ["O", "3d", 0.1747, 0.8253, 0.6783], ["O", "3d", 0.8247, 0.1753, 0.3231]], "relaxed_in": "r²SCAN", "starting_structure": "a calculated one from the Materials Project"}, "values": {"lines_allowed_by_symmetry": 24, "strongest_line_cm-1": null, "strongest_line_percent_of_area": null, "strongest_line_efficiency_1e-9_per_cm_per_sr": null, "total_efficiency_1e-9_per_cm_per_sr": null, "lines": [{"frequency_cm-1": 66, "symmetry": "E", "area_percent_of_strongest": null, "kinetic_energy_and_motion": "Ca 70%, O 20%"}, {"frequency_cm-1": 86, "symmetry": "E", "area_percent_of_strongest": null, "kinetic_energy_and_motion": "Ba 52%, O 34%"}, {"frequency_cm-1": 124, "symmetry": "E", "area_percent_of_strongest": null, "kinetic_energy_and_motion": "O 47%, Sr 35%"}, {"frequency_cm-1": 148, "symmetry": "E", "area_percent_of_strongest": null, "kinetic_energy_and_motion": "O 55%, Sr 38%"}, {"frequency_cm-1": 152, "symmetry": "A1", "area_percent_of_strongest": null, "kinetic_energy_and_motion": "Ba 50%, Sr 41%"}, {"frequency_cm-1": 172, "symmetry": "A1", "area_percent_of_strongest": null, "kinetic_energy_and_motion": "Ca 54%, Ba 15%"}, {"frequency_cm-1": 189, "symmetry": "E", "area_percent_of_strongest": null, "kinetic_energy_and_motion": "O 77%; turns SiO₄ groups"}, {"frequency_cm-1": 224, "symmetry": "A1", "area_percent_of_strongest": null, "kinetic_energy_and_motion": "O 35%, Ca 30%, Sr 16%"}, {"frequency_cm-1": 224, "symmetry": "E", "area_percent_of_strongest": null, "kinetic_energy_and_motion": "O 82%, Si 17%"}, {"frequency_cm-1": 304, "symmetry": "A1", "area_percent_of_strongest": null, "kinetic_energy_and_motion": "O 63%, Si 28%; shifts SiO₄ groups"}, {"frequency_cm-1": 338, "symmetry": "E", "area_percent_of_strongest": null, "kinetic_energy_and_motion": "O 57%, Mg 41%"}, {"frequency_cm-1": 373, "symmetry": "E", "area_percent_of_strongest": null, "kinetic_energy_and_motion": "O 59%, Mg 39%; bends SiO₄ groups"}, {"frequency_cm-1": 376, "symmetry": "A1", "area_percent_of_strongest": null, "kinetic_energy_and_motion": "Mg 82%; stretches Mg–O"}, {"frequency_cm-1": 390, "symmetry": "E", "area_percent_of_strongest": null, "kinetic_energy_and_motion": "O 97%; bends SiO₄ groups"}, {"frequency_cm-1": 505, "symmetry": "E", "area_percent_of_strongest": null, "kinetic_energy_and_motion": "O 56%, Si 37%; bends SiO₄ groups"}, {"frequency_cm-1": 511, "symmetry": "E", "area_percent_of_strongest": null, "kinetic_energy_and_motion": "O 67%, Si 30%; bends SiO₄ groups"}, {"frequency_cm-1": 514, "symmetry": "A1", "area_percent_of_strongest": null, "kinetic_energy_and_motion": "O 64%, Si 33%; bends SiO₄ groups"}, {"frequency_cm-1": 566, "symmetry": "A1", "area_percent_of_strongest": null, "kinetic_energy_and_motion": "O 77%, Si 18%; bends SiO₄ groups"}, {"frequency_cm-1": 880, "symmetry": "E", "area_percent_of_strongest": null, "kinetic_energy_and_motion": "O 60%, Si 40%; stretches Si–O antisymmetrically"}, {"frequency_cm-1": 881, "symmetry": "A1", "area_percent_of_strongest": null, "kinetic_energy_and_motion": "O 98%; stretches Si–O symmetrically"}, {"frequency_cm-1": 894, "symmetry": "A1", "area_percent_of_strongest": null, "kinetic_energy_and_motion": "O 97%; stretches Si–O symmetrically"}, {"frequency_cm-1": 902, "symmetry": "E", "area_percent_of_strongest": null, "kinetic_energy_and_motion": "O 61%, Si 39%; stretches Si–O antisymmetrically"}, {"frequency_cm-1": 978, "symmetry": "A1", "area_percent_of_strongest": null, "kinetic_energy_and_motion": "O 58%, Si 41%; stretches Si–O antisymmetrically"}, {"frequency_cm-1": 1031, "symmetry": "A1", "area_percent_of_strongest": null, "kinetic_energy_and_motion": "O 56%, Si 44%; stretches Si–O antisymmetrically"}], "optical_modes_by_where_symmetry_allows_them": {"Raman and infrared": "11A1 + 13E", "neither Raman nor infrared": "2A2"}, "mean_electronic_permittivity": 3.16}, "ground_state": {"method": "r²SCAN", "program": "dft", "energy_above_hull_meV_per_atom": 14, "magnetic_order": "none"}, "notes_on_the_results": {"notes": ["By the unsettled areas, the line of largest area, at 894 cm⁻¹ and of symmetry A1, has an efficiency of 18.1 × 10⁻⁹ per cm and steradian, and 25% of the area of all the transverse lines. Together, they have 72.6 × 10⁻⁹ per cm and steradian.", "The line at 881 cm⁻¹ is 94% as strong as the strongest, so a small error could make them change places.", "No strongest line or area counts as a value, since the structure is unstable as calculated.", "In the vibration at 894 cm⁻¹, with the largest move of an atom taken as 0.1 Å, the first-order changes of length include −0.02 to +0.10 Å for Si–O (1.59 to 1.64 Å long, and changing most at 1.64), −0.10 to +0.01 Å for Mg–O (2.06 Å long), −0.03 Å for Ca–O (2.26 Å long), −0.09 to +0.02 Å for Sr–O (2.35 to 2.75 Å long, and changing most at 2.35), −0.02 to 0.00 Å for Ba–O (2.77 to 3.15 Å long, and changing most at 2.77) and −0.02 to 0.00 Å for Ca–Si (3.03 to 3.24 Å long, and changing most at 3.03).", "For the three strongest lines by the unsettled areas, the sites with at least 15% of the kinetic energy are: O3 (76%) and O1 (18%) in the A1 line at 894 cm⁻¹; O4 (64%) and O2 (34%) in the A1 line at 881 cm⁻¹; Ca (70%) and O3 (18%) in the E line at 66 cm⁻¹. An element's sites are numbered in the structure's order.", "An imaginary frequency means that in r²SCAN the crystal would distort along that vibration. Moving the atoms along the vibration at 136i cm⁻¹ would lower the space group to P3.", "Polar modes are given at their transverse frequencies, with only the Raman area that is scattered within about 15 cm⁻¹ of those. Their longitudinal and oblique waves scatter at other frequencies, up to 1087 cm⁻¹, and are left out of the lines, the total and the shares.", "An imaginary mode, A2 at 136i cm⁻¹, isn't Raman-active, and so isn't among the lines."]}, "run_times": {"this_property": ["r²SCAN DFPT Γ-point phonons, permittivity and Born charges with their ground state (14 atoms, 72 k-points, further k-points of its own for the field's response): 17 s on 16 vCPUs (AMD EPYC).", "r²SCAN DFPT Raman tensors and χ⁽²⁾ with their ground state (14 atoms, 3×3×3 k-mesh, 100-point k-mesh for the density and further k-points of its own for the field's response): 44 s on 16 vCPUs (Intel Xeon).", "Together these used 16 vCPU-minutes."]}}